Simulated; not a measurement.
{"formula": "Ca3Cu2Ge3", "space_group": "Cmcm", "property": "electric field gradients and quadrupole couplings", "method": {"name": "r²SCAN", "program": "dft", "known_error": "In our tests on 74 crystals, 83 quadrupole couplings of various elements lay typically 10% from the measured ones, and within 25% four times in five, though small ones can be far off."}, "notes": ["The gradients are for atoms at rest. Vzz is the tensor's principal value of largest size. A coupling is the size of eQVzz/h, for the isotope's tabulated quadrupole moment Q (Stone, IAEA, INDC(NDS)-0833, 2021). A site's number counts its element's sites in the structure's order."], "caution": "Some of these results are doubtful; see the notes after them.", "values": {"sites": {"Ca1": {"Vzz_1e21_V_per_m2": 1.05, "asymmetry": 0.22, "isotope": "43Ca", "quadrupole_coupling_size_MHz": 1.03, "highest_NQR_line_MHz": 0.221}, "Ca2": {"Vzz_1e21_V_per_m2": 1.45, "asymmetry": 0.08, "isotope": "43Ca", "quadrupole_coupling_size_MHz": 1.43, "highest_NQR_line_MHz": 0.306}, "Cu": {"Vzz_1e21_V_per_m2": 3.15, "asymmetry": 0.3, "Vzz_axis": "at 82° to its shortest bond (to Ge)", "isotope": "63Cu", "quadrupole_coupling_size_MHz": 16.8, "highest_NQR_line_MHz": 8.51}, "Ge1": {"Vzz_1e21_V_per_m2": 4.09, "asymmetry": 0.4, "isotope": "73Ge", "quadrupole_coupling_size_MHz": 19.4, "highest_NQR_line_MHz": 3.19}, "Ge2": {"Vzz_1e21_V_per_m2": 9.22, "asymmetry": 0.47, "isotope": "73Ge", "quadrupole_coupling_size_MHz": 43.7, "highest_NQR_line_MHz": 7.15}}}, "structure": {"cell": {"a": 4.313, "b": 10.466, "c": 14.434}, "sites": [["Ca", "4c", 0, 0.1211, 0.25], ["Ca", "8f", 0, 0.4045, 0.11], ["Cu", "8f", 0, 0.2985, 0.5958], ["Ge", "4c", 0, 0.8212, 0.25], ["Ge", "8f", 0, 0.1141, 0.0373]], "relaxed_in": "r²SCAN", "starting_structure": "a calculated one from the Alexandria database"}, "ground_state": {"method": "r²SCAN", "program": "dft", "energy_above_hull_meV_per_atom": 21, "magnetic_order": "none"}, "notes_on_the_results": {"notes": ["By Löwdin's projections, Cu's d orbitals hold 9.70 electrons, and dxy + dx²−y² − (dxz + dyz)/2 − dz² is −0.02, with z along the axis of Vzz. These counts move charge from anions to cations, so they compare only between sites with like neighbours, and to about 0.03 electron. A positive imbalance makes Vzz more positive, but uneven p orbitals, which aren't counted, often outweigh it.", "At Ca1, Ca2, Ge1 and Ge2, a coarser mesh of k-points may change the gradient by up to a quarter, or by 0.04 × 10²¹ V/m² where it is small."]}, "run_times": {"this_property": ["r²SCAN single point with electric field gradients, 2 runs (16 atoms): 15 s (288 k-points) and 35 s (648 k-points) on 16 vCPUs (AMD EPYC).", "r²SCAN single point (16 atoms, 288 k-points): 22 s on 16 vCPUs (AMD EPYC).", "Together these used 19 vCPU-minutes."]}}